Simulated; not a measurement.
{"material": "amorphous SiO₂/largely crystalline HfO₂ with an oxide layer of 75% Ba and 25% Ge", "family": "dipole layers between amorphous silica and largely crystalline hafnia", "design": {"dopant": "Ba", "codopant": "Ge", "share": 25}, "added_cations_1e14_per_cm2": {"Ba": 5.44, "Ge": 1.81}, "method": "Learned potentials made this structure. NEP89 quenched the two films, and PET-MAD relaxed them, and then, with every mass set to 25 u, melted the middle of the stack at 5000 K, held it at 3200 K for 4.5 ps, cooled it to 1400 K in 9 ps and then to 100 K, and relaxed it. r²SCAN at 500 eV (PAW, Γ point, dipole correction) then relaxed it for up to 12 steps, towards 0.12 eV/Å. Atoms tagged 0 stayed where the potentials put them, and those tagged 2 moved as one body. The undoped stacks' and crystalline oxides' values were calculated beforehand in the DFT code, with the same PAW files. A threshold shift is the vacuum step of a blank, which is the same stack with a layer of HfO₂, less this stack's.", "check_against_measurements": "This method missed its check: for six elements, differences between mean shifts were 0.32 V off, where 0.25 was allowed and predicting no change gives 0.44. That supports a large change's direction, and not its size. The other quantities are unchecked. No measured shift was compared for Ba. No measured shift was compared for Ge.", "limits": "There is no silicon channel, gate metal or fixed charge, and the layer was put at the interface by hand. The potentials have no explicit long-range electrostatics. PET-MAD's energies favour large dipoles more than r²SCAN's do, so it probably exaggerates differences between layers. The slab's free faces can set its gap. The melt's height is fixed by an assumed volume for each oxide, which the added thickness mostly repeats.", "note": "This is one small glass. Its step scatters from glass to glass by 0.6 to 1.2 V, depending on the layer, so only the mean of many is a prediction. A state's shares are as the DFT code divides it among the atoms, and another division would give other shares.", "zero_of_the_shifts": "The blank only adds HfO₂ to HfO₂, which should shift nothing, yet its vacuum step lies 0.26 ± 0.05 V from that of the stack with no layer, for an unknown cause. So the zero of these shifts is unsure by about that much, and those from the blank were mostly more negative than the measured ones.", "threshold_shift_of_all_cells_V": {"mean": -1.152, "standard_error": 0.093, "cells": 126, "mean_from_the_stack_with_no_layer": -0.889}, "r2SCAN": {"vacuum_step_hafnia_less_silica_eV": -1.556, "slab_gap_eV": 3.856, "highest_filled_state_shares": {"O": 0.93, "Si": 0.0, "Hf": 0.02, "Ba": 0.05, "Ge": 0.0}, "lowest_empty_state_shares": {"O": 0.4, "Si": 0.0, "Hf": 0.59, "Ba": 0.0, "Ge": 0.0}, "threshold_shift_V": 0.327, "largest_force_left_eV_per_angstrom": 0.118, "dopants": {"Ba": {"effective_coordination_number": 5.03, "oxygen_bond_angstrom": 2.673, "share_of_its_oxygens_on_Si": 0.54, "share_of_its_oxygens_on_Hf": 0.58}, "Ge": {"effective_coordination_number": 4.9, "oxygen_bond_angstrom": 1.82, "share_of_its_oxygens_on_Si": 0.11, "share_of_its_oxygens_on_Hf": 0.78}}, "Si_O_Si_bridges": 43, "oxygens_on_one_Si": 10, "O_O_bonds": 0}, "structure_from_the_learned_potentials": {"cell_angstrom": [10.5, 10.5, 29.0], "elements": "O Si O O Si Si O O O O O Si O Si O Si O O Si O O O O Si Si O Si O Si O Si O O O Si Si O O Si O O O Si O Si O Si Si Si O O O Si Si O O O Si O O O O O O O Si O O O O O O O O O Hf Hf O O O O O O O O Hf O O O O O O O Hf O O O O O O Hf Hf O O O O Hf O Hf Hf O O O Hf Hf O O O O Hf O O O Hf O Hf O O O Hf Hf Hf O Hf O Hf O Hf Hf Hf Hf O O Hf Ba O Ba Ge Ge O Ba Ba Ba Ba O O O O O O O O", "tags": "100000110010011000101101101111001010101110010001001100001110001000001010212211122222122112221212211112211111122111121221112122222222221111221111111111111111111111", "positions_angstrom": [[8.388, 9.487, 9.45], [5.124, 1.172, 6.041], [5.323, 3.706, 8.379], [8.865, 1.651, 5.744], [7.66, 2.62, 6.263], [10.136, 1.412, 6.714], [8.588, 7.426, 18.01], [4.249, 0.263, 10.153], [8.237, 4.099, 6.01], [4.528, 6.225, 8.385], [1.072, 2.523, 14.318], [8.641, 9.618, 7.871], [7.549, 8.554, 5.019], [5.476, 0.718, 11.127], [2.305, 2.096, 10.856], [0.167, 6.698, 8.405], [8.772, 8.165, 7.169], [3.753, 8.69, 8.846], [3.092, 10.104, 9.253], [9.89, 0.076, 7.592], [8.752, 3.367, 10.121], [5.109, 1.306, 12.546], [0.75, 8.021, 7.609], [9.563, 6.964, 11.362], [10.368, 1.752, 13.477], [2.434, 0.303, 7.905], [7.263, 8.784, 10.365], [8.057, 7.694, 11.288], [2.136, 3.732, 10.706], [3.315, 4.289, 9.745], [5.025, 7.752, 8.43], [9.002, 6.321, 5.2], [6.212, 1.792, 10.104], [10.246, 2.674, 7.743], [1.19, 0.922, 10.89], [6.013, 2.256, 8.576], [5.277, 8.604, 15.077], [3.163, 4.462, 6.982], [10.103, 2.835, 9.385], [2.308, 4.422, 12.114], [6.497, 9.871, 11.293], [3.552, 1.296, 5.661], [1.809, 5.321, 6.679], [0.666, 0.731, 12.432], [9.44, 5.14, 6.229], [1.423, 5.681, 8.232], [2.34, 0.419, 6.295], [8.6, 3.905, 11.674], [8.935, 7.883, 5.56], [7.305, 10.165, 7.146], [1.835, 10.042, 10.326], [9.552, 2.904, 12.657], [4.047, 4.688, 8.374], [1.264, 8.144, 6.06], [5.156, 1.198, 7.679], [0.493, 4.634, 5.959], [6.204, 7.933, 9.506], [9.245, 7.902, 16.529], [10.42, 1.363, 10.003], [9.471, 5.82, 7.706], [0.996, 1.225, 5.889], [10.416, 8.448, 5.156], [7.151, 4.082, 12.236], [2.024, 6.709, 5.813], [6.22, 2.295, 5.551], [6.49, 9.203, 6.098], [7.465, 2.416, 7.867], [5.609, 8.139, 6.954], [10.26, 7.091, 9.9], [2.268, 9.375, 5.772], [0.715, 3.875, 9.933], [5.518, 10.246, 5.363], [4.476, 5.065, 23.931], [2.694, 6.946, 14.377], [6.96, 10.314, 22.163], [8.435, 3.314, 23.55], [1.664, 5.106, 18.257], [3.122, 4.923, 19.602], [7.213, 1.585, 16.635], [1.71, 3.311, 22.164], [4.478, 8.563, 23.928], [6.957, 3.315, 22.168], [9.683, 3.323, 21.963], [4.478, 1.564, 23.928], [5.466, 3.107, 18.196], [5.845, 5.065, 22.458], [4.436, 10.316, 21.971], [5.394, 10.256, 18.354], [3.113, 6.57, 17.628], [1.71, 6.811, 22.167], [2.036, 1.559, 23.978], [9.73, 1.566, 23.916], [10.448, 5.103, 20.205], [0.597, 5.061, 22.45], [2.256, 10.272, 18.722], [7.29, 8.565, 23.979], [2.035, 5.059, 23.98], [0.471, 1.432, 20.319], [9.033, 6.675, 15.517], [5.587, 1.561, 20.333], [1.936, 8.406, 17.906], [0.6, 8.56, 22.447], [4.432, 6.816, 21.972], [5.58, 5.08, 20.346], [8.28, 8.594, 20.183], [0.646, 6.768, 18.415], [9.456, 10.376, 19.868], [10.356, 0.614, 18.086], [6.838, 8.694, 18.735], [0.6, 1.56, 22.446], [7.291, 1.563, 23.978], [7.997, 10.4, 18.37], [8.388, 1.547, 20.253], [9.705, 7.096, 19.836], [6.945, 1.785, 18.711], [2.036, 8.562, 23.978], [0.248, 8.54, 16.628], [6.959, 6.814, 22.168], [1.713, 10.312, 22.161], [4.451, 3.347, 19.859], [8.169, 3.472, 18.702], [5.599, 8.543, 20.329], [9.729, 5.066, 23.924], [9.705, 3.162, 19.874], [9.73, 8.563, 23.919], [8.436, 6.812, 23.551], [4.43, 3.319, 21.973], [9.683, 6.815, 21.962], [7.288, 5.064, 23.981], [3.181, 3.31, 23.557], [8.437, 10.312, 23.548], [5.848, 1.563, 22.456], [9.686, 10.315, 21.962], [3.183, 10.31, 23.554], [0.343, 8.663, 20.227], [4.1, 7.131, 15.679], [3.099, 1.806, 19.573], [4.448, 6.693, 19.615], [3.182, 6.81, 23.557], [5.848, 8.564, 22.456], [4.043, 10.265, 19.832], [9.755, 2.627, 16.337], [3.216, 8.318, 19.636], [8.955, 0.702, 16.459], [0.74, 5.387, 13.869], [5.767, 7.071, 18.139], [7.154, 4.902, 16.772], [0.955, 2.81, 16.094], [1.531, 1.423, 18.629], [2.96, 8.936, 16.357], [7.289, 7.924, 13.903], [4.829, 3.938, 12.963], [1.303, 9.052, 14.118], [4.692, 0.373, 15.858], [8.348, 9.197, 16.031], [1.535, 4.461, 16.33], [2.078, 1.681, 16.847], [9.588, 0.723, 14.456], [9.367, 5.382, 11.742], [5.345, 5.663, 15.145], [0.858, 3.197, 18.606], [10.339, 7.625, 12.578]]}, "structure_after_r2SCAN": {"cell_angstrom": [10.5, 10.5, 29.0], "elements": "O Si O O Si Si O O O O O Si O Si O Si O O Si O O O O Si Si O Si O Si O Si O O O Si Si O O Si O O O Si O Si O Si Si Si O O O Si Si O O O Si O O O O O O O Si O O O O O O O O O Hf Hf O O O O O O O O Hf O O O O O O O Hf O O O O O O Hf Hf O O O O Hf O Hf Hf O O O Hf Hf O O O O Hf O O O Hf O Hf O O O Hf Hf Hf O Hf O Hf O Hf Hf Hf Hf O O Hf Ba O Ba Ge Ge O Ba Ba Ba Ba O O O O O O O O", "tags": "100000110010011000101101101111001010101110010001001100001110001000001010212211122222122112221212211112211111122111121221112122222222221111221111111111111111111111", "positions_angstrom": [[8.383, 9.504, 9.447], [5.124, 1.172, 6.041], [5.323, 3.706, 8.379], [8.865, 1.651, 5.744], [7.66, 2.62, 6.263], [10.136, 1.412, 6.714], [8.445, 7.262, 17.712], [4.211, 0.25, 10.165], [8.237, 4.099, 6.01], [4.528, 6.225, 8.385], [0.963, 2.446, 14.173], [8.641, 9.618, 7.871], [7.549, 8.554, 5.019], [5.449, 0.691, 11.119], [2.263, 2.057, 10.713], [0.167, 6.698, 8.405], [8.772, 8.165, 7.169], [3.753, 8.69, 8.846], [3.076, 10.091, 9.243], [9.89, 0.076, 7.592], [8.683, 3.402, 10.064], [5.06, 1.245, 12.552], [0.75, 8.021, 7.609], [9.557, 6.962, 11.337], [10.273, 1.686, 13.326], [2.434, 0.303, 7.905], [7.262, 8.793, 10.358], [8.064, 7.703, 11.263], [2.096, 3.696, 10.648], [3.292, 4.288, 9.728], [5.025, 7.752, 8.43], [9.002, 6.321, 5.2], [6.175, 1.789, 10.11], [10.246, 2.674, 7.743], [1.136, 0.896, 10.785], [6.013, 2.256, 8.576], [5.184, 8.45, 14.854], [3.163, 4.462, 6.982], [10.045, 2.848, 9.368], [2.258, 4.328, 12.079], [6.476, 9.871, 11.269], [3.552, 1.296, 5.661], [1.809, 5.321, 6.679], [0.63, 0.697, 12.316], [9.44, 5.14, 6.229], [1.423, 5.681, 8.232], [2.34, 0.419, 6.295], [8.531, 3.925, 11.619], [8.935, 7.883, 5.56], [7.305, 10.165, 7.146], [1.783, 10.006, 10.256], [9.447, 2.861, 12.554], [4.047, 4.688, 8.374], [1.264, 8.144, 6.06], [5.156, 1.198, 7.679], [0.493, 4.634, 5.959], [6.202, 7.928, 9.509], [9.135, 7.722, 16.235], [10.337, 1.365, 9.963], [9.471, 5.82, 7.706], [0.996, 1.225, 5.889], [10.416, 8.448, 5.156], [7.096, 4.171, 12.21], [2.024, 6.709, 5.813], [6.22, 2.295, 5.551], [6.49, 9.203, 6.098], [7.465, 2.416, 7.867], [5.609, 8.139, 6.954], [10.256, 7.109, 9.885], [2.268, 9.375, 5.772], [0.663, 3.881, 9.914], [5.518, 10.246, 5.363], [4.343, 4.862, 23.63], [2.633, 6.817, 14.26], [6.827, 10.111, 21.863], [8.302, 3.111, 23.249], [1.488, 4.922, 18.108], [2.984, 4.718, 19.397], [7.086, 1.391, 16.348], [1.577, 3.108, 21.864], [4.345, 8.36, 23.627], [6.824, 3.112, 21.867], [9.55, 3.12, 21.662], [4.345, 1.361, 23.627], [5.317, 2.897, 17.89], [5.712, 4.862, 22.157], [4.302, 10.113, 21.67], [5.273, 10.089, 18.064], [2.965, 6.384, 17.475], [1.577, 6.608, 21.866], [1.903, 1.356, 23.677], [9.597, 1.363, 23.616], [10.345, 4.895, 19.889], [0.464, 4.858, 22.149], [2.099, 10.069, 18.54], [7.157, 8.362, 23.678], [1.902, 4.856, 23.679], [0.325, 1.221, 20.038], [8.959, 6.427, 15.3], [5.457, 1.369, 20.045], [1.788, 8.22, 17.71], [0.467, 8.357, 22.146], [4.299, 6.613, 21.671], [5.468, 4.891, 20.035], [8.128, 8.392, 19.894], [0.464, 6.587, 18.129], [9.317, 10.161, 19.567], [10.233, 0.395, 17.807], [6.692, 8.508, 18.422], [0.467, 1.357, 22.146], [7.158, 1.36, 23.677], [7.867, 10.192, 18.066], [8.247, 1.327, 19.949], [9.536, 6.902, 19.537], [6.792, 1.576, 18.419], [1.903, 8.359, 23.677], [0.133, 8.371, 16.361], [6.826, 6.611, 21.867], [1.58, 10.108, 21.861], [4.322, 3.157, 19.565], [7.993, 3.295, 18.468], [5.481, 8.344, 20.025], [9.596, 4.863, 23.623], [9.549, 2.947, 19.585], [9.597, 8.359, 23.618], [8.303, 6.609, 23.25], [4.297, 3.116, 21.672], [9.55, 6.612, 21.662], [7.155, 4.861, 23.68], [3.048, 3.107, 23.256], [8.304, 10.109, 23.247], [5.714, 1.36, 22.156], [9.553, 10.112, 21.662], [3.05, 10.107, 23.253], [0.197, 8.456, 19.915], [4.021, 7.016, 15.558], [2.971, 1.618, 19.314], [4.302, 6.504, 19.322], [3.049, 6.607, 23.256], [5.715, 8.361, 22.155], [3.922, 10.086, 19.545], [9.621, 2.446, 16.161], [3.086, 8.132, 19.42], [8.829, 0.498, 16.185], [0.667, 5.309, 13.801], [5.596, 6.909, 17.802], [7.082, 4.694, 16.538], [0.828, 2.655, 15.944], [1.401, 1.213, 18.385], [2.893, 8.785, 16.229], [7.044, 7.327, 13.728], [4.724, 3.892, 12.887], [1.324, 9.023, 13.978], [4.674, 0.258, 15.494], [8.224, 8.982, 15.7], [1.436, 4.291, 16.189], [1.949, 1.476, 16.62], [9.496, 0.602, 14.236], [9.329, 5.382, 11.692], [5.294, 5.578, 14.924], [0.721, 2.984, 18.355], [10.366, 7.58, 12.542]]}, "run_times": ["melt and quench of 2 cells with the learned potential PET-MAD, 64 runs (162 atoms): 2,371 to 5,927 s each on 4 vCPUs (AMD EPYC, Intel Xeon).", "r²SCAN relaxation, 126 runs (162 atoms): 121 to 983 s each on 16 vCPUs (AMD EPYC, Intel Xeon).", "HSE06 single point, 4 runs (162 atoms): 377 to 1,024 s each on 16 vCPUs (AMD EPYC, Intel Xeon).", "r²SCAN relaxation (162 atoms): 635 s on 16 vCPUs (AMD EPYC)."]}